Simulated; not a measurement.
{"formula": "FrNaIn2Bi2", "space_group": "P-3m1", "property": "relaxed structure and formation energy", "method": {"name": "r²SCAN+rVV10", "program": "dft", "known_error": "On compounds with a large volume per atom in our tests, it missed measured formation enthalpies by 0.06 eV per atom and volumes by 1.7% on average."}, "notes": ["A learned potential took the relaxation's first steps, and DFT finished it. No distortion of lower symmetry was looked for, except any that an order of spins or orbitals brings, so the crystal may be unstable against one.", "The values with spin–orbit coupling rest on a further run, with no atom moved. All the others leave it out.", "The hull is built from a list of measured and predicted phases of these elements, in the same method. Most of those were relaxed by a learned potential and then loosely by DFT, which in a few left the potential's cell as it was.", "The states at the Fermi level are averaged over about 0.1 eV.", "Our list of phases has no other structure of this formula, so none was compared.", "Nearly all the compounds of Fr from which the hull is built are copies of like elements' compounds, so a missing competing phase is likelier than usual.", "Francium has no stable isotope, so this crystal is radioactive."], "values": {"formation_energy_eV_per_atom": -0.355, "energy_above_hull_meV_per_atom": 21, "band_gap_eV": 0.0, "states_at_fermi_level_per_eV_per_atom": 0.2, "unenhanced_sommerfeld_coefficient_mJ_per_K2_per_mol_of_atoms": 0.47, "density_g_per_cm3": 6.81, "volume_Å3_per_atom": 36.3, "magnetic_order": "none", "formation_energy_with_spin_orbit_eV_per_atom": -0.355, "band_gap_with_spin_orbit_eV": 0.0, "states_at_fermi_level_with_spin_orbit_per_eV_per_atom": 0.22, "dimensions_of_bonding": 3, "is_polar": false, "nearest_neighbours_Å": {"In–Bi": 3.06, "Na–In": 3.32, "Fr–Bi": 4.0}, "neighbours": {"Fr": "6 Bi at 4.00 Å, 2 Na at 4.39 Å and 6 In at 4.44 Å", "Na": "6 In at 3.32 Å, 6 Bi at 3.60 Å and 2 Fr at 4.39 Å", "In": "4 Bi (1 at 3.06 and 3 at 3.15 Å), 3 Na at 3.32 Å, 3 In at 3.92 Å and 3 Fr at 4.44 Å", "Bi": "4 In (1 at 3.06 and 3 at 3.15 Å), 3 Na at 3.60 Å and 3 Fr at 4.00 Å"}, "lowest_mixture_of_other_formulas": [{"formula": "FrIn2Bi2", "space_group": "I4/mmm", "share_of_atoms": 0.444, "formation_energy_eV_per_atom": -0.323, "structure_is_by_analogy": true}, {"formula": "Na3InBi2", "space_group": "P2_1/c", "share_of_atoms": 0.267, "formation_energy_eV_per_atom": -0.423, "structure_is_from": "the Materials Project"}, {"formula": "Fr2NaInBi2", "space_group": "Ibam", "share_of_atoms": 0.2, "formation_energy_eV_per_atom": -0.532, "structure_is_by_analogy": true}, {"formula": "FrIn7", "space_group": "R-3m", "share_of_atoms": 0.089, "formation_energy_eV_per_atom": -0.147, "structure_is_by_analogy": true}], "energy_above_that_mixture_meV_per_atom": 21}, "structure": {"cell": {"a": 5.35, "c": 8.788}, "sites": [["Fr", "1a", 0, 0, 0], ["Na", "1b", 0, 0, 0.5], ["In", "2d", "1/3", "2/3", 0.3622], ["Bi", "2d", "1/3", "2/3", 0.7102]], "relaxed_in": "r²SCAN+rVV10", "before_relaxation": {"source": "a guess, made by putting other elements into another crystal's structure, with its cell estimated from like compounds, by learned potentials and a fit to DFT's volumes", "space_group": "P-3m1", "cell": {"a": 5.392, "c": 8.96}, "sites": [["Fr", "1a", 0, 0, 0], ["Na", "1b", 0, 0, 0.5], ["In", "2d", "1/3", "2/3", 0.3577], ["Bi", "2d", "1/3", "2/3", 0.7044]]}}, "notes_on_the_results": {"notes": ["The formation energy is relative to bcc Fr (a calculated form, as the solid has never been made), bcc Na, fcc In and rhombohedral Bi.", "The relaxed crystal is itself among the listed phases, one built by analogy with a form of CsNaIn₂Bi₂.", "No moments survive from a start with parallel spins."]}, "run_times": {"relaxation_and_ground_state": ["The learned potential PET-MAD, first guess at the structure, which DFT may not use (6 atoms): 12 s on 4 vCPUs (AMD EPYC).", "r²SCAN+rVV10 single point, 3 runs (6 atoms): from 12 s (196 k-points, light settings) to 41 s (75 k-points, spin-polarised) on 4 vCPUs (Intel Xeon), summing to 77 s.", "r²SCAN+rVV10 relaxation, 2 runs (6 atoms): 21 s (450 k-points, 6 steps) and 52 s (196 k-points, 10 steps) on 16 vCPUs.", "r²SCAN+rVV10 single point with band energies (6 atoms, 243 k-points, bands at 141 k-points): 17 s on 16 vCPUs (Intel Xeon).", "r²SCAN+rVV10 single point with density of states (6 atoms, 144 k-points, 1,152-point k-mesh for the density of states): 11 s on 16 vCPUs (Intel Xeon).", "r²SCAN+rVV10+SOC single point with density of states (6 atoms, 144 k-points, 1,152-point k-mesh for the density of states): 1.9 min on 16 vCPUs (Intel Xeon).", "Together these used 63 vCPU-minutes."]}}